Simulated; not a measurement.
{"formula": "ZnS", "space_group": "R3m", "property": "spin–orbit splittings at the band edges", "method": {"name": "r²SCAN with spin–orbit coupling", "program": "dft", "known_error": "In our tests on 11 semiconductors with no atom heavier than tellurium, r²SCAN's split-off energies were typically 5% under the measured ones (in Carrier and Wei, arXiv:cond-mat/0403409), while its gaps are usually too narrow, and its spin splittings have had only one test against measurement (Sakano et al., arXiv:1205.3005)."}, "notes": ["The bands, and so the gap, were made self-consistent with spin–orbit coupling, with no atom moved.", "The remaining notes are on the crystal's structure and ground state.", "The gap in r²SCAN is typically 20 to 30% too narrow, by our tests."], "values": {"r²SCAN_gap_without_the_coupling_eV": 2.71, "r²SCAN_gap_with_the_coupling_eV": 2.69, "valence_top_at": "Γ", "conduction_bottom_at": "Γ", "valence_spin_splitting_meV": 0, "valence_spin_splitting_coefficient_α_eV_Å": "under 0.05", "conduction_spin_splitting_meV": 0, "conduction_spin_splitting_coefficient_α_eV_Å": "under 0.05"}, "measured": ["Measured on ZnS (β, zincblende, F-43m): band gap 3.84 eV.", "Measured on ZnS (zincblende, F-43m): band gap 3.54 eV (300 K, direct).", "Measured on ZnS (sphalerite, F-43m): band gap 3.6 eV."], "structure": {"cell": {"a": 3.81, "c": 168.079}, "sites": [["Zn", "3a", 0, 0, 0], ["Zn", "3a", 0, 0, 0.0371], ["Zn", "3a", 0, 0, 0.0926], ["Zn", "3a", 0, 0, 0.1297], ["Zn", "3a", 0, 0, 0.1852], ["Zn", "3a", 0, 0, 0.2408], ["Zn", "3a", 0, 0, 0.2963], ["Zn", "3a", 0, 0, 0.3519], ["Zn", "3a", 0, 0, 0.4074], ["Zn", "3a", 0, 0, 0.4815], ["Zn", "3a", 0, 0, 0.5371], ["Zn", "3a", 0, 0, 0.5926], ["Zn", "3a", 0, 0, 0.6482], ["Zn", "3a", 0, 0, 0.7223], ["Zn", "3a", 0, 0, 0.7778], ["Zn", "3a", 0, 0, 0.8334], ["Zn", "3a", 0, 0, 0.8889], ["Zn", "3a", 0, 0, 0.9445], ["S", "3a", 0, 0, 0.0139], ["S", "3a", 0, 0, 0.051], ["S", "3a", 0, 0, 0.1065], ["S", "3a", 0, 0, 0.1436], ["S", "3a", 0, 0, 0.1991], ["S", "3a", 0, 0, 0.2547], ["S", "3a", 0, 0, 0.3102], ["S", "3a", 0, 0, 0.3658], ["S", "3a", 0, 0, 0.4213], ["S", "3a", 0, 0, 0.4954], ["S", "3a", 0, 0, 0.551], ["S", "3a", 0, 0, 0.6065], ["S", "3a", 0, 0, 0.662], ["S", "3a", 0, 0, 0.7361], ["S", "3a", 0, 0, 0.7917], ["S", "3a", 0, 0, 0.8473], ["S", "3a", 0, 0, 0.9028], ["S", "3a", 0, 0, 0.9584]], "relaxed_in": "r²SCAN", "starting_structure": "a calculated one from the Materials Project"}, "ground_state": {"method": "r²SCAN", "program": "dft", "energy_above_hull_meV_per_atom": 0, "magnetic_order": "none"}, "notes_on_the_results": {"notes": ["Without the coupling, the conduction edge at Γ has three levels within 225 meV. With it, the second pair of levels there lies 221 meV higher than the first, and the third 225 meV higher. The closest fit to one threefold level has a split-off energy of under 1 meV. That doesn't count as a value, since unrelated levels can fit so small an energy by chance.", "Without the coupling, the valence edge isn't a threefold level that lies clear of the other bands, so it gets no split-off energy.", "Spins at the valence edge: the band's two branches lie within 1 meV of each other. Near Γ they have no splitting that is linear in k, or one with a coefficient under 0.05 eV Å. The fit gives about 0.012, which is too small to be resolved here.", "Spins at the conduction edge: the band's two branches lie within 1 meV of each other. Near Γ they have no splitting that is linear in k, or one with a coefficient under 0.05 eV Å."]}, "run_times": {"this_property": ["r²SCAN+SOC single point with band energies (36 atoms, 49 k-points, with a search for the band edges over many further k-points): 3.4 min on 16 vCPUs (Intel Xeon)."]}}